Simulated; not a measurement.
{"material": "amorphous Hf₀.₇Sn₀.₃O₂ on 4H-SiC", "family": "amorphous insulators on GaN and silicon carbide", "design": {"channel": "4H-SiC", "host": "Hf", "guest": "Sn", "share": 0.3, "nitrogen": 0}, "what": "one periodic stack of amorphous Hf₀.₇Sn₀.₃O₂ and 4H-SiC(0001), with two interfaces", "formula": "Hf23Sn10C120H24O78Si120", "method": "Quenched from the melt with the learned potential PET-MAD, and partly relaxed in r²SCAN with the channel's inner planes held. The barriers use this stack's line-up, HSE06 edges for the channel, and dielectric-dependent PBE0 edges for the vibrating glass. The channel is two mirrored halves, whose backs are capped with hydrogen and face each other across a gap.", "check_against_measurements": {"summary": "Barriers for holes were compared with 18 photoemission values from three groups, mostly of simple oxides on GaN. A change of insulator within one group's values was 0.63 eV off, against 1.03 eV for predicting no change, but among the metal oxides alone it was hardly better than predicting no change. Barriers for electrons failed the same check (1.6 eV off, no better than no change), and oxynitrides, the interface's own dipole and the other properties are unchecked.", "properties": {"barrier for holes": {"bar": "missed, with an error in a change of 0.63 eV, where 0.5 was allowed and predicting no change gives 1.03", "least_change_taken_as_resolved": "0.65 eV"}}, "failed": {"barrier for electrons": "an error in a change of 1.63 eV, against a bar of 0.50 and 1.60 for predicting no change"}}, "known_limit": "Against 12 measured cases on GaN and SiC, ten of this method's conduction edges were within about 0.8 eV, as often high as low. MgO's was about 3 eV too low, and that of an oxide of Al and Ti 1.5 eV too high. So a change in the barrier for electrons between insulators was no better than predicting none.", "caveats": ["By our own rule, a cell is partly crystallised if its cations' strongest Bragg peak is over half a perfect crystal's. Glassy ones have 0.15 to 0.4 of it, and some lie between.", "The hybrid's gaps of these glasses can miss those of real films by about 2 eV either way. Silica's is 9.9 eV against a measured 8.9 (Afanas'ev and Stesmans, 2000), and MgO's barriers on GaN are 2.3 eV for holes and 0.1 for electrons, against a measured 1.2 and 2.8 (Supardan and colleagues, 2019)."], "against_photoemission": "This very pair wasn't compared. In the check's HfO₂ on 4H-SiC, the insulator's conduction edge over the channel's valence edge is 0.23 eV above one group's measured value, and the barrier for holes is 0.57 eV above one group's measured value. This design may miss by another amount.", "quench_ps": 13.8, "partly_crystallised": false, "strongest_bragg_peak_of_the_cations": 0.285, "barriers_ev": {"electrons": -0.146, "holes": 1.979}, "r2scan_gap_at_one_k_point_ev": 1.387, "largest_force_left_ev_angstrom": 1.709, "structure_from_learned_potential": {"lattice_angstrom": [[9.228, 5.328, 0.0], [-9.228, 5.328, 0.0], [0.0, 0.0, 43.935]], "sites_fractional": [["Si", 0.0006, 0.5012, 0.624], ["Si", 0.1676, 0.834, 0.6221], ["Si", 0.9991, 0.0021, 0.6242], ["Si", 0.165, 0.3306, 0.6235], ["Si", 0.3299, 0.6665, 0.6249], ["Si", 0.3363, 0.1711, 0.6241], ["Si", 0.5023, 0.5034, 0.6253], ["Si", 0.6671, 0.8354, 0.6249], ["Si", 0.4974, 0.9991, 0.6239], ["Si", 0.6684, 0.3388, 0.6248], ["Si", 0.8343, 0.669, 0.624], ["Si", 0.8311, 0.1663, 0.624], ["C", 0.1662, 0.6653, 0.6085], ["C", 0.3346, 0.0034, 0.609], ["C", 0.1674, 0.1666, 0.6092], ["C", 0.3333, 0.5006, 0.6104], ["C", 0.4985, 0.8323, 0.6101], ["C", 0.5026, 0.3379, 0.6094], ["C", 0.6674, 0.6692, 0.6098], ["C", 0.8318, 0.001, 0.6093], ["C", 0.6653, 0.1685, 0.6103], ["C", 0.8349, 0.5024, 0.6095], ["C", 0.9996, 0.8353, 0.6095], ["C", 0.9986, 0.3329, 0.6096], ["Si", 0.1666, 0.666, 0.5663], ["Si", 0.3338, 0.001, 0.5665], ["Si", 0.1668, 0.1665, 0.5666], ["Si", 0.3335, 0.5002, 0.5671], ["Si", 0.4995, 0.8328, 0.567], ["Si", 0.5006, 0.3345, 0.5668], ["Si", 0.6666, 0.667, 0.5669], ["Si", 0.8328, 1.0, 0.5667], ["Si", 0.6663, 0.1671, 0.567], ["Si", 0.8335, 0.5004, 0.5667], ["Si", 0.9995, 0.8336, 0.5667], ["Si", 0.9995, 0.3331, 0.5667], ["C", 0.1667, 0.5, 0.5522], ["C", 0.3333, 0.8333, 0.5522], ["C", 0.1667, 1.0, 0.5522], ["C", 0.3333, 0.3333, 0.5522], ["C", 0.5, 0.6667, 0.5522], ["C", 0.5, 0.1667, 0.5522], ["C", 0.6667, 0.5, 0.5522], ["C", 0.8333, 0.8333, 0.5522], ["C", 0.6667, 1.0, 0.5522], ["C", 0.8333, 0.3333, 0.5522], ["C", 0.0, 0.6667, 0.5522], ["C", 0.0, 0.1667, 0.5522], ["Si", 0.1667, 0.5, 0.5091], ["Si", 0.3333, 0.8333, 0.5091], ["Si", 0.1667, 1.0, 0.5091], ["Si", 0.3333, 0.3333, 0.5091], ["Si", 0.5, 0.6667, 0.5091], ["Si", 0.5, 0.1667, 0.5091], ["Si", 0.6667, 0.5, 0.5091], ["Si", 0.8333, 0.8333, 0.5091], ["Si", 0.6667, 1.0, 0.5091], ["Si", 0.8333, 0.3333, 0.5091], ["Si", 0.0, 0.6667, 0.5091], ["Si", 0.0, 0.1667, 0.5091], ["C", 0.1667, 0.6667, 0.4948], ["C", 0.3333, 0.0, 0.4948], ["C", 0.1667, 0.1667, 0.4948], ["C", 0.3333, 0.5, 0.4948], ["C", 0.5, 0.8333, 0.4948], ["C", 0.5, 0.3333, 0.4948], ["C", 0.6667, 0.6667, 0.4948], ["C", 0.8333, 0.0, 0.4948], ["C", 0.6667, 0.1667, 0.4948], ["C", 0.8333, 0.5, 0.4948], ["C", 0.0, 0.8333, 0.4948], ["C", 0.0, 0.3333, 0.4948], ["Si", 0.1667, 0.6667, 0.4518], ["Si", 0.3333, 0.0, 0.4518], ["Si", 0.1667, 0.1667, 0.4518], ["Si", 0.3333, 0.5, 0.4518], ["Si", 0.5, 0.8333, 0.4518], ["Si", 0.5, 0.3333, 0.4518], ["Si", 0.6667, 0.6667, 0.4518], ["Si", 0.8333, 0.0, 0.4518], ["Si", 0.6667, 0.1667, 0.4518], ["Si", 0.8333, 0.5, 0.4518], ["Si", 0.0, 0.8333, 0.4518], ["Si", 0.0, 0.3333, 0.4518], ["C", 1.0, 0.5, 0.4376], ["C", 0.1667, 0.8333, 0.4376], ["C", 0.0, 0.0, 0.4376], ["C", 0.1667, 0.3333, 0.4376], ["C", 0.3333, 0.6667, 0.4376], ["C", 0.3333, 0.1667, 0.4376], ["C", 0.5, 0.5, 0.4376], ["C", 0.6667, 0.8333, 0.4376], ["C", 0.5, 1.0, 0.4376], ["C", 0.6667, 0.3333, 0.4376], ["C", 0.8333, 0.6667, 0.4376], ["C", 0.8333, 0.1667, 0.4376], ["Si", 1.0, 0.5, 0.3945], ["Si", 0.1667, 0.8333, 0.3945], ["Si", 0.0, 0.0, 0.3945], ["Si", 0.1667, 0.3333, 0.3945], ["Si", 0.3333, 0.6667, 0.3945], ["Si", 0.3333, 0.1667, 0.3945], ["Si", 0.5, 0.5, 0.3945], ["Si", 0.6667, 0.8333, 0.3945], ["Si", 0.5, 1.0, 0.3945], ["Si", 0.6667, 0.3333, 0.3945], ["Si", 0.8333, 0.6667, 0.3945], ["Si", 0.8333, 0.1667, 0.3945], ["C", 0.1667, 0.6667, 0.3802], ["C", 0.3333, 0.0, 0.3802], ["C", 0.1667, 0.1667, 0.3802], ["C", 0.3333, 0.5, 0.3802], ["C", 0.5, 0.8333, 0.3802], ["C", 0.5, 0.3333, 0.3802], ["C", 0.6667, 0.6667, 0.3802], ["C", 0.8333, 0.0, 0.3802], ["C", 0.6667, 0.1667, 0.3802], ["C", 0.8333, 0.5, 0.3802], ["C", 0.0, 0.8333, 0.3802], ["C", 0.0, 0.3333, 0.3802], ["H", 0.1667, 0.6667, 0.3558], ["H", 0.3333, 0.0, 0.3558], ["H", 0.1667, 0.1667, 0.3558], ["H", 0.3333, 0.5, 0.3558], ["H", 0.5, 0.8333, 0.3558], ["H", 0.5, 0.3333, 0.3558], ["H", 0.6667, 0.6667, 0.3558], ["H", 0.8333, 0.0, 0.3558], ["H", 0.6667, 0.1667, 0.3558], ["H", 0.8333, 0.5, 0.3558], ["H", 0.0, 0.8333, 0.3558], ["H", 0.0, 0.3333, 0.3558], ["Si", 0.0014, 0.5037, 0.001], ["Si", 0.1657, 0.8372, 0.9993], ["Si", 0.9997, 0.0011, 0.0001], ["Si", 0.1718, 0.3354, 0.9988], ["Si", 0.3309, 0.6642, 0.9996], ["Si", 0.3337, 0.1685, 0.0001], ["Si", 0.5017, 0.5017, 0.0004], ["Si", 0.6648, 0.8355, 0.9997], ["Si", 0.4981, 0.0013, 0.9979], ["Si", 0.6661, 0.3341, 0.9997], ["Si", 0.8343, 0.6682, 0.0002], ["Si", 0.8346, 0.1672, 0.0], ["C", 0.1678, 0.6697, 0.0142], ["C", 0.334, 0.0017, 0.014], ["C", 0.1669, 0.1678, 0.0141], ["C", 0.3347, 0.5016, 0.0147], ["C", 0.4967, 0.8342, 0.0136], ["C", 0.5012, 0.3345, 0.0147], ["C", 0.6683, 0.6694, 0.014], ["C", 0.8327, 0.0007, 0.0145], ["C", 0.6657, 0.1668, 0.0134], ["C", 0.8322, 0.5001, 0.0143], ["C", 0.9988, 0.8339, 0.0149], ["C", 0.0028, 0.3355, 0.0135], ["Si", 0.1673, 0.6675, 0.0571], ["Si", 0.3336, 0.0001, 0.0569], ["Si", 0.1667, 0.1669, 0.057], ["Si", 0.3334, 0.5003, 0.0572], ["Si", 0.499, 0.8336, 0.0568], ["Si", 0.5002, 0.3334, 0.0573], ["Si", 0.6671, 0.6674, 0.0571], ["Si", 0.8332, 0.9999, 0.0572], ["Si", 0.6659, 0.1663, 0.0568], ["Si", 0.8329, 0.4999, 0.0573], ["Si", 0.9998, 0.8334, 0.0573], ["Si", 0.0008, 0.3336, 0.0569], ["C", 0.1667, 0.5, 0.0715], ["C", 0.3333, 0.8333, 0.0715], ["C", 0.1667, 1.0, 0.0715], ["C", 0.3333, 0.3333, 0.0715], ["C", 0.5, 0.6667, 0.0715], ["C", 0.5, 0.1667, 0.0715], ["C", 0.6667, 0.5, 0.0715], ["C", 0.8333, 0.8333, 0.0715], ["C", 0.6667, 1.0, 0.0715], ["C", 0.8333, 0.3333, 0.0715], ["C", 0.0, 0.6667, 0.0715], ["C", 0.0, 0.1667, 0.0715], ["Si", 0.1667, 0.5, 0.1146], ["Si", 0.3333, 0.8333, 0.1146], ["Si", 0.1667, 1.0, 0.1146], ["Si", 0.3333, 0.3333, 0.1146], ["Si", 0.5, 0.6667, 0.1146], ["Si", 0.5, 0.1667, 0.1146], ["Si", 0.6667, 0.5, 0.1146], ["Si", 0.8333, 0.8333, 0.1146], ["Si", 0.6667, 1.0, 0.1146], ["Si", 0.8333, 0.3333, 0.1146], ["Si", 0.0, 0.6667, 0.1146], ["Si", 0.0, 0.1667, 0.1146], ["C", 0.1667, 0.6667, 0.129], ["C", 0.3333, 0.0, 0.129], ["C", 0.1667, 0.1667, 0.129], ["C", 0.3333, 0.5, 0.129], ["C", 0.5, 0.8333, 0.129], ["C", 0.5, 0.3333, 0.129], ["C", 0.6667, 0.6667, 0.129], ["C", 0.8333, 0.0, 0.129], ["C", 0.6667, 0.1667, 0.129], ["C", 0.8333, 0.5, 0.129], ["C", 0.0, 0.8333, 0.129], ["C", 0.0, 0.3333, 0.129], ["Si", 0.1667, 0.6667, 0.1719], ["Si", 0.3333, 0.0, 0.1719], ["Si", 0.1667, 0.1667, 0.1719], ["Si", 0.3333, 0.5, 0.1719], ["Si", 0.5, 0.8333, 0.1719], ["Si", 0.5, 0.3333, 0.1719], ["Si", 0.6667, 0.6667, 0.1719], ["Si", 0.8333, 0.0, 0.1719], ["Si", 0.6667, 0.1667, 0.1719], ["Si", 0.8333, 0.5, 0.1719], ["Si", 0.0, 0.8333, 0.1719], ["Si", 0.0, 0.3333, 0.1719], ["C", 1.0, 0.5, 0.1861], ["C", 0.1667, 0.8333, 0.1861], ["C", 0.0, 0.0, 0.1861], ["C", 0.1667, 0.3333, 0.1861], ["C", 0.3333, 0.6667, 0.1861], ["C", 0.3333, 0.1667, 0.1861], ["C", 0.5, 0.5, 0.1861], ["C", 0.6667, 0.8333, 0.1861], ["C", 0.5, 1.0, 0.1861], ["C", 0.6667, 0.3333, 0.1861], ["C", 0.8333, 0.6667, 0.1861], ["C", 0.8333, 0.1667, 0.1861], ["Si", 1.0, 0.5, 0.2292], ["Si", 0.1667, 0.8333, 0.2292], ["Si", 0.0, 0.0, 0.2292], ["Si", 0.1667, 0.3333, 0.2292], ["Si", 0.3333, 0.6667, 0.2292], ["Si", 0.3333, 0.1667, 0.2292], ["Si", 0.5, 0.5, 0.2292], ["Si", 0.6667, 0.8333, 0.2292], ["Si", 0.5, 1.0, 0.2292], ["Si", 0.6667, 0.3333, 0.2292], ["Si", 0.8333, 0.6667, 0.2292], ["Si", 0.8333, 0.1667, 0.2292], ["C", 0.1667, 0.6667, 0.2436], ["C", 0.3333, 0.0, 0.2436], ["C", 0.1667, 0.1667, 0.2436], ["C", 0.3333, 0.5, 0.2436], ["C", 0.5, 0.8333, 0.2436], ["C", 0.5, 0.3333, 0.2436], ["C", 0.6667, 0.6667, 0.2436], ["C", 0.8333, 0.0, 0.2436], ["C", 0.6667, 0.1667, 0.2436], ["C", 0.8333, 0.5, 0.2436], ["C", 0.0, 0.8333, 0.2436], ["C", 0.0, 0.3333, 0.2436], ["H", 0.1667, 0.6667, 0.2679], ["H", 0.3333, 0.0, 0.2679], ["H", 0.1667, 0.1667, 0.2679], ["H", 0.3333, 0.5, 0.2679], ["H", 0.5, 0.8333, 0.2679], ["H", 0.5, 0.3333, 0.2679], ["H", 0.6667, 0.6667, 0.2679], ["H", 0.8333, 0.0, 0.2679], ["H", 0.6667, 0.1667, 0.2679], ["H", 0.8333, 0.5, 0.2679], ["H", 0.0, 0.8333, 0.2679], ["H", 0.0, 0.3333, 0.2679], ["O", 0.0001, 0.4997, 0.6612], ["O", 0.4959, 0.0051, 0.9598], ["Hf", 0.2549, 0.8011, 0.6962], ["O", 0.73, 0.7408, 0.8032], ["Hf", 0.6693, 0.6964, 0.6949], ["O", 0.4114, 0.5681, 0.7802], ["Sn", 0.367, 0.381, 0.7582], ["O", 0.8365, 0.165, 0.9634], ["O", 0.4651, 0.0769, 0.787], ["Hf", 0.5015, 0.8159, 0.9323], ["Hf", 0.9578, 0.9915, 0.8735], ["Hf", 0.4297, 0.7498, 0.7563], ["O", 0.9345, 0.394, 0.9147], ["O", 0.1611, 0.2835, 0.77], ["O", 0.1551, 0.6071, 0.8732], ["O", 0.1117, 0.7698, 0.8313], ["O", 0.3617, 0.3163, 0.8122], ["Hf", 0.739, 0.4387, 0.858], ["O", 0.5319, 0.6947, 0.7226], ["O", 0.0205, 0.6775, 0.9146], ["O", 0.8424, 0.6755, 0.8608], ["O", 0.924, 0.1111, 0.7957], ["O", 0.0533, 0.0529, 0.7237], ["O", 0.2035, 0.4423, 0.9061], ["Sn", 0.9119, 0.7344, 0.8176], ["O", 0.6777, 0.0565, 0.8351], ["O", 0.4719, 0.9113, 0.7205], ["O", 0.1709, 0.4397, 0.8309], ["O", 0.9938, 0.0058, 0.6607], ["O", 0.5576, 0.2385, 0.8529], ["O", 0.6291, 0.9743, 0.9037], ["O", 0.1772, 0.8273, 0.6577], ["O", 0.2785, 0.0444, 0.8398], ["O", 0.1529, 0.0058, 0.7807], ["Hf", 0.0549, 0.3729, 0.8679], ["O", 0.4991, 0.6655, 0.842], ["O", 0.7498, 0.8747, 0.8583], ["Hf", 0.2476, 0.4861, 0.694], ["O", 0.6757, 0.3544, 0.662], ["O", 0.6698, 0.8356, 0.6621], ["O", 0.7045, 0.5042, 0.9026], ["O", 0.1016, 0.9459, 0.8953], ["O", 0.1428, 0.1958, 0.8555], ["O", 0.7499, 0.5114, 0.8147], ["Hf", 0.0684, 0.8877, 0.7374], ["O", 0.3155, 0.6591, 0.6623], ["Sn", 0.2733, 0.9175, 0.8021], ["Sn", 0.9854, 0.1353, 0.6924], ["O", 0.1546, 0.3223, 0.6604], ["O", 0.002, 0.5186, 0.9639], ["Sn", 0.7785, 0.569, 0.7515], ["O", 0.877, 0.3686, 0.8546], ["O", 0.3758, 0.029, 0.8969], ["O", 0.2517, 0.6313, 0.7225], ["O", 0.9359, 0.1595, 0.89], ["O", 0.8417, 0.6649, 0.9623], ["O", 0.502, 0.498, 0.9639], ["Hf", 0.3678, 0.2457, 0.8561], ["O", 0.8291, 0.6655, 0.6613], ["O", 0.155, 0.8437, 0.963], ["Sn", 0.9607, 0.2844, 0.7586], ["O", 0.389, 0.2871, 0.9059], ["O", 0.045, 0.7152, 0.7089], ["Hf", 0.5551, 0.055, 0.8666], ["O", 0.2629, 0.9843, 0.7099], ["Hf", 0.6662, 0.684, 0.8804], ["Hf", 0.1498, 0.5841, 0.9256], ["Sn", 0.8702, 0.5318, 0.6891], ["Hf", 0.202, 0.8331, 0.8778], ["Hf", 0.3564, 0.4259, 0.9307], ["O", 0.8016, 0.067, 0.7177], ["O", 0.3541, 0.1916, 0.6605], ["Hf", 0.805, 0.1721, 0.9203], ["O", 0.3103, 0.7795, 0.9134], ["O", 0.2517, 0.855, 0.7561], ["Hf", 0.4867, 0.3136, 0.6936], ["O", 0.4045, 0.2369, 0.7375], ["O", 0.3225, 0.654, 0.9616], ["O", 0.6676, 0.3356, 0.9616], ["O", 0.345, 0.1753, 0.9633], ["O", 0.5482, 0.4724, 0.8567], ["O", 0.9557, 0.7186, 0.7737], ["O", 0.4996, 0.6408, 0.9117], ["Sn", 0.4244, 0.0614, 0.743], ["O", 0.579, 0.1889, 0.7105], ["O", 0.9969, 0.9932, 0.9634], ["Sn", 0.6445, 0.056, 0.693], ["Hf", 0.3091, 0.6502, 0.8362], ["O", 0.584, 0.4746, 0.7693], ["Hf", 0.5543, 0.5436, 0.8122], ["Sn", 0.8288, 0.4964, 0.9344], ["O", 0.6545, 0.2205, 0.9065], ["Hf", 0.7413, 0.9414, 0.8111], ["O", 0.5091, 0.5109, 0.6626], ["O", 0.8326, 0.7578, 0.7262], ["O", 0.4913, 0.9872, 0.661], ["O", 0.8314, 0.8344, 0.9092], ["O", 0.3814, 0.8638, 0.8537], ["O", 0.6071, 0.8906, 0.7769], ["Hf", 0.4676, 0.1647, 0.93], ["O", 0.8245, 0.1584, 0.6616], ["O", 0.8536, 0.4512, 0.7313], ["O", 0.1925, 0.3446, 0.9622], ["O", 0.0609, 0.3304, 0.7128], ["Hf", 0.9977, 0.8477, 0.9351], ["O", 0.9784, 0.9472, 0.8292], ["O", 0.3631, 0.41, 0.7123], ["Hf", 0.1251, 0.146, 0.8067], ["O", 0.648, 0.8373, 0.9633], ["O", 0.3191, 0.7454, 0.7977], ["O", 0.6646, 0.5047, 0.7076]]}, "structure_after_r2scan": {"lattice_angstrom": [[9.228, 5.328, 0.0], [-9.228, 5.328, 0.0], [0.0, 0.0, 43.935]], "sites_fractional": [["Si", 0.0002, 0.5027, 0.6238], ["Si", 0.1674, 0.8347, 0.6226], ["Si", 0.0001, 0.0023, 0.624], ["Si", 0.1663, 0.334, 0.6233], ["Si", 0.3306, 0.6691, 0.6241], ["Si", 0.3358, 0.1704, 0.6241], ["Si", 0.4999, 0.5033, 0.6249], ["Si", 0.6667, 0.8372, 0.6246], ["Si", 0.4973, 0.0004, 0.6231], ["Si", 0.6679, 0.3385, 0.6245], ["Si", 0.8327, 0.6692, 0.624], ["Si", 0.8308, 0.1671, 0.623], ["C", 0.1657, 0.6668, 0.6088], ["C", 0.3333, 0.0031, 0.6091], ["C", 0.1674, 0.1682, 0.6098], ["C", 0.3329, 0.502, 0.6104], ["C", 0.4994, 0.834, 0.6098], ["C", 0.5018, 0.3379, 0.6099], ["C", 0.6662, 0.6697, 0.6103], ["C", 0.8328, 0.0017, 0.6095], ["C", 0.6656, 0.1695, 0.6101], ["C", 0.8341, 0.5029, 0.6097], ["C", 0.9992, 0.8352, 0.61], ["C", 0.999, 0.3342, 0.61], ["Si", 0.1665, 0.6663, 0.5663], ["Si", 0.3334, 0.0008, 0.5664], ["Si", 0.1669, 0.1668, 0.5667], ["Si", 0.3334, 0.5004, 0.5668], ["Si", 0.4997, 0.833, 0.5667], ["Si", 0.5005, 0.3344, 0.5668], ["Si", 0.6663, 0.6671, 0.5669], ["Si", 0.833, 1.0, 0.5665], ["Si", 0.6664, 0.1673, 0.5666], ["Si", 0.8334, 0.5005, 0.5666], ["Si", 0.9996, 0.8336, 0.5667], ["Si", 0.9998, 0.3335, 0.5666], ["C", 0.1667, 0.5, 0.5522], ["C", 0.3333, 0.8333, 0.5522], ["C", 0.1667, 1.0, 0.5522], ["C", 0.3333, 0.3333, 0.5522], ["C", 0.5, 0.6667, 0.5522], ["C", 0.5, 0.1667, 0.5522], ["C", 0.6667, 0.5, 0.5522], ["C", 0.8333, 0.8333, 0.5522], ["C", 0.6667, 1.0, 0.5522], ["C", 0.8333, 0.3333, 0.5522], ["C", 0.0, 0.6667, 0.5522], ["C", 0.0, 0.1667, 0.5522], ["Si", 0.1667, 0.5, 0.5091], ["Si", 0.3333, 0.8333, 0.5091], ["Si", 0.1667, 1.0, 0.5091], ["Si", 0.3333, 0.3333, 0.5091], ["Si", 0.5, 0.6667, 0.5091], ["Si", 0.5, 0.1667, 0.5091], ["Si", 0.6667, 0.5, 0.5091], ["Si", 0.8333, 0.8333, 0.5091], ["Si", 0.6667, 1.0, 0.5091], ["Si", 0.8333, 0.3333, 0.5091], ["Si", 0.0, 0.6667, 0.5091], ["Si", 0.0, 0.1667, 0.5091], ["C", 0.1667, 0.6667, 0.4948], ["C", 0.3333, 0.0, 0.4948], ["C", 0.1667, 0.1667, 0.4948], ["C", 0.3333, 0.5, 0.4948], ["C", 0.5, 0.8333, 0.4948], ["C", 0.5, 0.3333, 0.4948], ["C", 0.6667, 0.6667, 0.4948], ["C", 0.8333, 0.0, 0.4948], ["C", 0.6667, 0.1667, 0.4948], ["C", 0.8333, 0.5, 0.4948], ["C", 0.0, 0.8333, 0.4948], ["C", 0.0, 0.3333, 0.4948], ["Si", 0.1667, 0.6667, 0.4518], ["Si", 0.3333, 0.0, 0.4518], ["Si", 0.1667, 0.1667, 0.4518], ["Si", 0.3333, 0.5, 0.4518], ["Si", 0.5, 0.8333, 0.4518], ["Si", 0.5, 0.3333, 0.4518], ["Si", 0.6667, 0.6667, 0.4518], ["Si", 0.8333, 0.0, 0.4518], ["Si", 0.6667, 0.1667, 0.4518], ["Si", 0.8333, 0.5, 0.4518], ["Si", 0.0, 0.8333, 0.4518], ["Si", 0.0, 0.3333, 0.4518], ["C", 1.0, 0.5, 0.4376], ["C", 0.1667, 0.8333, 0.4376], ["C", 0.0, 0.0, 0.4376], ["C", 0.1667, 0.3333, 0.4376], ["C", 0.3333, 0.6667, 0.4376], ["C", 0.3333, 0.1667, 0.4376], ["C", 0.5, 0.5, 0.4376], ["C", 0.6667, 0.8333, 0.4376], ["C", 0.5, 1.0, 0.4376], ["C", 0.6667, 0.3333, 0.4376], ["C", 0.8333, 0.6667, 0.4376], ["C", 0.8333, 0.1667, 0.4376], ["Si", 1.0, 0.5, 0.3945], ["Si", 0.1667, 0.8333, 0.3945], ["Si", 0.0, 0.0, 0.3945], ["Si", 0.1667, 0.3333, 0.3945], ["Si", 0.3333, 0.6667, 0.3945], ["Si", 0.3333, 0.1667, 0.3945], ["Si", 0.5, 0.5, 0.3945], ["Si", 0.6667, 0.8333, 0.3945], ["Si", 0.5, 1.0, 0.3945], ["Si", 0.6667, 0.3333, 0.3945], ["Si", 0.8333, 0.6667, 0.3945], ["Si", 0.8333, 0.1667, 0.3945], ["C", 0.1667, 0.6667, 0.3802], ["C", 0.3333, 0.0, 0.3802], ["C", 0.1667, 0.1667, 0.3802], ["C", 0.3333, 0.5, 0.3802], ["C", 0.5, 0.8333, 0.3802], ["C", 0.5, 0.3333, 0.3802], ["C", 0.6667, 0.6667, 0.3802], ["C", 0.8333, 0.0, 0.3802], ["C", 0.6667, 0.1667, 0.3802], ["C", 0.8333, 0.5, 0.3802], ["C", 0.0, 0.8333, 0.3802], ["C", 0.0, 0.3333, 0.3802], ["H", 0.1667, 0.6667, 0.3558], ["H", 0.3333, 0.0, 0.3558], ["H", 0.1667, 0.1667, 0.3558], ["H", 0.3333, 0.5, 0.3558], ["H", 0.5, 0.8333, 0.3558], ["H", 0.5, 0.3333, 0.3558], ["H", 0.6667, 0.6667, 0.3558], ["H", 0.8333, 0.0, 0.3558], ["H", 0.6667, 0.1667, 0.3558], ["H", 0.8333, 0.5, 0.3558], ["H", 0.0, 0.8333, 0.3558], ["H", 0.0, 0.3333, 0.3558], ["Si", 1.0, 0.5027, 0.0012], ["Si", 0.1648, 0.837, 0.9992], ["Si", 0.9985, 0.0008, 0.0001], ["Si", 0.1698, 0.3349, 0.9991], ["Si", 0.3295, 0.6634, 0.0001], ["Si", 0.3328, 0.1689, 0.0001], ["Si", 0.5003, 0.501, 0.0005], ["Si", 0.6642, 0.8348, 0.9999], ["Si", 0.4969, 0.0007, 0.9983], ["Si", 0.6646, 0.3332, 0.9998], ["Si", 0.8328, 0.667, 0.0004], ["Si", 0.8333, 0.1667, 0.0002], ["C", 0.1665, 0.6693, 0.0141], ["C", 0.3329, 0.0015, 0.0137], ["C", 0.1658, 0.1673, 0.014], ["C", 0.3336, 0.5009, 0.0147], ["C", 0.496, 0.8336, 0.0135], ["C", 0.5003, 0.3342, 0.0145], ["C", 0.6672, 0.6687, 0.0138], ["C", 0.8319, 0.0004, 0.0143], ["C", 0.6649, 0.1663, 0.0133], ["C", 0.8311, 0.4993, 0.0141], ["C", 0.9978, 0.8334, 0.0146], ["C", 0.0013, 0.3349, 0.0135], ["Si", 0.167, 0.6675, 0.0572], ["Si", 0.3333, 0.0001, 0.0569], ["Si", 0.1665, 0.1668, 0.057], ["Si", 0.3333, 0.5001, 0.0573], ["Si", 0.4988, 0.8335, 0.0569], ["Si", 0.5001, 0.3333, 0.0573], ["Si", 0.667, 0.6673, 0.0571], ["Si", 0.833, 0.9998, 0.0572], ["Si", 0.6657, 0.1662, 0.0568], ["Si", 0.8325, 0.4997, 0.0573], ["Si", 0.9995, 0.8332, 0.0573], ["Si", 0.0006, 0.3334, 0.0569], ["C", 0.1667, 0.5, 0.0715], ["C", 0.3333, 0.8333, 0.0715], ["C", 0.1667, 1.0, 0.0715], ["C", 0.3333, 0.3333, 0.0715], ["C", 0.5, 0.6667, 0.0715], ["C", 0.5, 0.1667, 0.0715], ["C", 0.6667, 0.5, 0.0715], ["C", 0.8333, 0.8333, 0.0715], ["C", 0.6667, 1.0, 0.0715], ["C", 0.8333, 0.3333, 0.0715], ["C", 0.0, 0.6667, 0.0715], ["C", 0.0, 0.1667, 0.0715], ["Si", 0.1667, 0.5, 0.1146], ["Si", 0.3333, 0.8333, 0.1146], ["Si", 0.1667, 1.0, 0.1146], ["Si", 0.3333, 0.3333, 0.1146], ["Si", 0.5, 0.6667, 0.1146], ["Si", 0.5, 0.1667, 0.1146], ["Si", 0.6667, 0.5, 0.1146], ["Si", 0.8333, 0.8333, 0.1146], ["Si", 0.6667, 1.0, 0.1146], ["Si", 0.8333, 0.3333, 0.1146], ["Si", 0.0, 0.6667, 0.1146], ["Si", 0.0, 0.1667, 0.1146], ["C", 0.1667, 0.6667, 0.129], ["C", 0.3333, 0.0, 0.129], ["C", 0.1667, 0.1667, 0.129], ["C", 0.3333, 0.5, 0.129], ["C", 0.5, 0.8333, 0.129], ["C", 0.5, 0.3333, 0.129], ["C", 0.6667, 0.6667, 0.129], ["C", 0.8333, 0.0, 0.129], ["C", 0.6667, 0.1667, 0.129], ["C", 0.8333, 0.5, 0.129], ["C", 0.0, 0.8333, 0.129], ["C", 0.0, 0.3333, 0.129], ["Si", 0.1667, 0.6667, 0.1719], ["Si", 0.3333, 0.0, 0.1719], ["Si", 0.1667, 0.1667, 0.1719], ["Si", 0.3333, 0.5, 0.1719], ["Si", 0.5, 0.8333, 0.1719], ["Si", 0.5, 0.3333, 0.1719], ["Si", 0.6667, 0.6667, 0.1719], ["Si", 0.8333, 0.0, 0.1719], ["Si", 0.6667, 0.1667, 0.1719], ["Si", 0.8333, 0.5, 0.1719], ["Si", 0.0, 0.8333, 0.1719], ["Si", 0.0, 0.3333, 0.1719], ["C", 1.0, 0.5, 0.1861], ["C", 0.1667, 0.8333, 0.1861], ["C", 0.0, 0.0, 0.1861], ["C", 0.1667, 0.3333, 0.1861], ["C", 0.3333, 0.6667, 0.1861], ["C", 0.3333, 0.1667, 0.1861], ["C", 0.5, 0.5, 0.1861], ["C", 0.6667, 0.8333, 0.1861], ["C", 0.5, 1.0, 0.1861], ["C", 0.6667, 0.3333, 0.1861], ["C", 0.8333, 0.6667, 0.1861], ["C", 0.8333, 0.1667, 0.1861], ["Si", 1.0, 0.5, 0.2292], ["Si", 0.1667, 0.8333, 0.2292], ["Si", 0.0, 0.0, 0.2292], ["Si", 0.1667, 0.3333, 0.2292], ["Si", 0.3333, 0.6667, 0.2292], ["Si", 0.3333, 0.1667, 0.2292], ["Si", 0.5, 0.5, 0.2292], ["Si", 0.6667, 0.8333, 0.2292], ["Si", 0.5, 1.0, 0.2292], ["Si", 0.6667, 0.3333, 0.2292], ["Si", 0.8333, 0.6667, 0.2292], ["Si", 0.8333, 0.1667, 0.2292], ["C", 0.1667, 0.6667, 0.2436], ["C", 0.3333, 0.0, 0.2436], ["C", 0.1667, 0.1667, 0.2436], ["C", 0.3333, 0.5, 0.2436], ["C", 0.5, 0.8333, 0.2436], ["C", 0.5, 0.3333, 0.2436], ["C", 0.6667, 0.6667, 0.2436], ["C", 0.8333, 0.0, 0.2436], ["C", 0.6667, 0.1667, 0.2436], ["C", 0.8333, 0.5, 0.2436], ["C", 0.0, 0.8333, 0.2436], ["C", 0.0, 0.3333, 0.2436], ["H", 0.1667, 0.6667, 0.2679], ["H", 0.3333, 0.0, 0.2679], ["H", 0.1667, 0.1667, 0.2679], ["H", 0.3333, 0.5, 0.2679], ["H", 0.5, 0.8333, 0.2679], ["H", 0.5, 0.3333, 0.2679], ["H", 0.6667, 0.6667, 0.2679], ["H", 0.8333, 0.0, 0.2679], ["H", 0.6667, 0.1667, 0.2679], ["H", 0.8333, 0.5, 0.2679], ["H", 0.0, 0.8333, 0.2679], ["H", 0.0, 0.3333, 0.2679], ["O", 0.9991, 0.5026, 0.6614], ["O", 0.4924, 0.003, 0.9597], ["Hf", 0.2385, 0.7981, 0.6979], ["O", 0.725, 0.739, 0.8025], ["Hf", 0.6645, 0.6924, 0.6929], ["O", 0.4033, 0.5629, 0.7782], ["Sn", 0.3678, 0.3759, 0.7582], ["O", 0.8331, 0.164, 0.9632], ["O", 0.4613, 0.0705, 0.7879], ["Hf", 0.4988, 0.8094, 0.933], ["Hf", 0.9505, 0.9869, 0.8732], ["Hf", 0.408, 0.7412, 0.7567], ["O", 0.9303, 0.3883, 0.9147], ["O", 0.1604, 0.279, 0.7716], ["O", 0.1478, 0.6008, 0.8732], ["O", 0.1048, 0.7771, 0.8315], ["O", 0.3637, 0.3221, 0.8108], ["Hf", 0.7355, 0.4342, 0.8573], ["O", 0.4927, 0.6607, 0.7157], ["O", 0.0208, 0.675, 0.9148], ["O", 0.8391, 0.6738, 0.86], ["O", 0.9089, 0.1119, 0.7896], ["O", 0.0295, 0.0714, 0.7258], ["O", 0.2013, 0.438, 0.906], ["Sn", 0.9053, 0.733, 0.8169], ["O", 0.6664, 0.0443, 0.8347], ["O", 0.4705, 0.9069, 0.7188], ["O", 0.1691, 0.4368, 0.8316], ["O", 0.9968, 0.0073, 0.6613], ["O", 0.5508, 0.2313, 0.8528], ["O", 0.623, 0.967, 0.9035], ["O", 0.1744, 0.8296, 0.6587], ["O", 0.2641, 0.0632, 0.8332], ["O", 0.1494, 0.9986, 0.7778], ["Hf", 0.0509, 0.3669, 0.8684], ["O", 0.4945, 0.6636, 0.8411], ["O", 0.7443, 0.8688, 0.8578], ["Hf", 0.2875, 0.5131, 0.6939], ["O", 0.675, 0.3523, 0.6624], ["O", 0.6698, 0.8411, 0.6625], ["O", 0.7072, 0.5013, 0.9018], ["O", 0.0931, 0.9383, 0.8945], ["O", 0.1389, 0.1957, 0.8555], ["O", 0.7461, 0.5091, 0.8141], ["Hf", 0.0487, 0.8941, 0.7365], ["O", 0.3197, 0.6648, 0.6617], ["Sn", 0.2712, 0.9112, 0.8025], ["Sn", 0.9961, 0.1589, 0.6866], ["O", 0.1615, 0.3324, 0.6613], ["O", 0.9993, 0.5162, 0.9639], ["Sn", 0.7776, 0.5676, 0.7505], ["O", 0.8717, 0.362, 0.8547], ["O", 0.3664, 0.024, 0.8958], ["O", 0.239, 0.6264, 0.7216], ["O", 0.9291, 0.1525, 0.89], ["O", 0.8399, 0.6624, 0.9619], ["O", 0.4993, 0.497, 0.9637], ["Hf", 0.371, 0.2502, 0.8571], ["O", 0.821, 0.6621, 0.6617], ["O", 0.1543, 0.8443, 0.9625], ["Sn", 0.9678, 0.2154, 0.7504], ["O", 0.3877, 0.2836, 0.9055], ["O", 0.0284, 0.7161, 0.7099], ["Hf", 0.5484, 0.0474, 0.8672], ["O", 0.2447, 0.9827, 0.7132], ["Hf", 0.6639, 0.6816, 0.8812], ["Hf", 0.1471, 0.5769, 0.9268], ["Sn", 0.8617, 0.5221, 0.6884], ["Hf", 0.1904, 0.8201, 0.8801], ["Hf", 0.3526, 0.4188, 0.9314], ["O", 0.8078, 0.0948, 0.7183], ["O", 0.3517, 0.1868, 0.6609], ["Hf", 0.7989, 0.1663, 0.9205], ["O", 0.3078, 0.7724, 0.913], ["O", 0.2698, 0.8435, 0.7555], ["Hf", 0.4829, 0.3054, 0.6939], ["O", 0.4166, 0.2362, 0.74], ["O", 0.3201, 0.6528, 0.9617], ["O", 0.6646, 0.3332, 0.9612], ["O", 0.343, 0.178, 0.9629], ["O", 0.5441, 0.4691, 0.8562], ["O", 0.9514, 0.7227, 0.7724], ["O", 0.4955, 0.6352, 0.9116], ["Sn", 0.424, 0.0552, 0.7437], ["O", 0.5747, 0.183, 0.7106], ["O", 0.9948, 0.9925, 0.9631], ["Sn", 0.6398, 0.0534, 0.6918], ["Hf", 0.3028, 0.6451, 0.8376], ["O", 0.5855, 0.4836, 0.7684], ["Hf", 0.549, 0.5429, 0.8117], ["Sn", 0.8265, 0.4929, 0.9348], ["O", 0.6467, 0.2121, 0.9063], ["Hf", 0.7323, 0.9362, 0.8098], ["O", 0.4996, 0.5098, 0.663], ["O", 0.8166, 0.7634, 0.7266], ["O", 0.4917, 0.9936, 0.6602], ["O", 0.8264, 0.8314, 0.909], ["O", 0.3666, 0.8661, 0.8518], ["O", 0.595, 0.8777, 0.7757], ["Hf", 0.4617, 0.1546, 0.9307], ["O", 0.8259, 0.1603, 0.6615], ["O", 0.8496, 0.4463, 0.7311], ["O", 0.1882, 0.345, 0.9622], ["O", 0.0649, 0.3387, 0.7139], ["Hf", 0.9936, 0.8458, 0.9358], ["O", 0.9638, 0.9534, 0.8264], ["O", 0.3457, 0.3782, 0.7123], ["Hf", 0.1377, 0.1412, 0.8083], ["O", 0.6477, 0.8358, 0.9632], ["O", 0.3061, 0.7318, 0.7987], ["O", 0.6618, 0.5031, 0.7076]]}, "definitions": "The barrier for holes is the channel's valence edge less the insulator's, and that for electrons is the insulator's conduction edge less the channel's. By our own rule, the glass's valence edge passes over one filled level for every 20 anions, which in oxides usually puts it 0.2 to 0.7 eV under the highest, and with nitrogen can put it further. Its conduction edge passes over up to as many empty levels that are spread over fewer than ten atoms.", "run_times": ["r²SCAN and HSE06 on the channel's crystal (8 atoms): 8 s on 16 vCPUs (Intel Xeon).", "melt, quench and vibrations of the glass with PET-MAD, 6 runs (102 atoms): 1,607 to 2,035 s each on 4 vCPUs (AMD EPYC).", "r²SCAN relaxation of the glass in the DFT code, 6 runs (102 atoms): 215 to 489 s each on 16 vCPUs (AMD EPYC, Intel Xeon).", "levels of the glass in the DFT code, once with HSE06 and twice with dielectric-dependent PBE0, 6 runs (102 atoms): 404 to 1,233 s each on 16 vCPUs (AMD EPYC, Intel Xeon).", "melt and quench of the insulator on the channel with PET-MAD, 10 runs (279 atoms): 1,294 to 2,071 s each on 16 vCPUs (AMD EPYC).", "r²SCAN relaxation of the stack in the DFT code, 10 runs (375 atoms): 292 to 770 s each on 16 vCPUs (AMD EPYC, Intel Xeon)."]}